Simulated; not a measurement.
{"formula": "Ti3Sn", "space_group": "Cmcm", "property": "orbital make-up of the electronic states", "method": {"name": "r²SCAN, with Löwdin's projections of the states", "program": "our DFT code", "known_error": "In our tests on 61 crystals, our DFT code and VASP agreed within 0.05 eV on a centre and 1 point on a share nine times in ten, but another choice of orbitals often changes a share by 10 to 60% of itself, and typically moves a centre by 0.1 eV, or by 0.3 for an early metal's d and 0.7 for a metal's p."}, "notes": ["Our DFT code projects the states on free atoms' orbitals, made orthogonal by Löwdin's method, and our own script averages over energy, so counts and shares are approximate.", "A shell's centre is the mean energy of the middle 80% of its filled states, over all its element's atoms, and its marks are the means around their 10% and 90% points. Its count includes its share of the bonds, so a formally empty shell has one too.", "Energies are from the Fermi level, and states are counted down to −17 eV. A shell may have gaps between its marks, so its centre is a mean and needn't be a level. Weight in a distant band can pull a mark far out, and the centre too.", "Densities of states are of both spins, and are converged to about 5%, except beside narrow peaks and in dips. Those at the Fermi level are averaged over about 0.1 eV, so beside a steep edge they take in its tail.", "The rest of the states lies in shells that aren't named, such as most elements' outer s, or in no orbital, as between the atoms. Most metals' empty p shells aren't projected on, so their neighbours' counts and shares take in part of that weight.", "These states are calculated without spin–orbit coupling, which would split Sn 5p.", "The remaining notes are on the crystal's structure and ground state.", "r²SCAN can give a metal moments that are too large, or that the real one lacks, and can choose the wrong order."], "caution": "The crystal's structure or ground state is in some doubt; see the notes after the results.", "structure": {"cell": {"a": 6.152, "b": 9.91, "c": 4.728}, "sites": [["Ti", "4c", 0, 0.1392, 0.25], ["Ti", "8g", 0.2408, 0.4086, 0.25], ["Sn", "4c", 0, 0.6675, 0.25]], "relaxed_in": "r²SCAN", "starting_structure": "a calculated one from the Materials Project"}, "values": {"filled_shells": {"Ti 3d": {"electrons_per_atom": 3.0, "centre_eV": -1.29, "lower_mark_eV": -3.3, "upper_mark_eV": -0.3}, "Sn 5s": {"electrons_per_atom": 1.4, "centre_eV": -8.28, "lower_mark_eV": -9.2, "upper_mark_eV": -5.7}, "Sn 5p": {"electrons_per_atom": 3.3, "centre_eV": -3.1, "lower_mark_eV": -4.8, "upper_mark_eV": -1.5}}, "states_at_the_fermi_level_per_eV_per_atom": 0.56, "mean_states_per_eV_per_atom_in_ranges_from_the_fermi_level": {"−1.5 to 0 eV": 1.04, "−0.3 to 0 eV": 0.78, "0 to 0.3 eV": 0.84, "0 to 1.5 eV": 1.01}, "shares_at_the_fermi_level_percent": {"Ti 3d": 90, "Sn 5p": 4, "the rest": 6}, "states_at_the_fermi_level_per_eV_per_atom_of_its_element": {"Ti 3d": 0.67, "Sn 5s": 0.004, "Sn 5p": 0.078}}, "ground_state": {"method": "r²SCAN", "program": "our DFT code", "energy_above_hull_meV_per_atom": 0, "magnetic_order": "antiferromagnetic"}, "notes_on_the_results": {"notes": ["Within 1.5 eV of the Fermi level the density of states, per eV and atom and averaged over about 0.1 eV, is highest (1.60) at −0.75 eV. It stays above half of that from −1.13 to −0.12 eV. Within 1.5 eV of the Fermi level it is lowest (0.47) at −1.45 eV.", "The remaining notes are on the crystal's structure and ground state.", "The crystal's relaxation began in space group P6_3/mmc with 8 atoms in the primitive cell, and didn't keep that symmetry.", "Against the structure on which the magnetic orders were first compared, the lowest one's relaxation strains the crystal by up to 4.4% and shifts atoms by up to 0.26 Å."]}, "run_times": {"this_property": ["Our DFT code, r²SCAN single point with density of states (16 atoms, 192 k-points, 1,078-point k-mesh for the density of states, spin-polarised): 3.2 min on 16 vCPUs (Intel Xeon)."]}}